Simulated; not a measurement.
{"series": "on several surfaces: first SiH₂(NEt₂)₂ binds at X–H and loses NEt₂ as HNEt₂; and in this step the grafted group loses NEt₂ as HNEt₂ to another X–H", "what_changes": "the surface", "about": "These values are gathered from the members' own records, and the series may have further members that aren't given here. A pair of members is compared in the methods that have both. The methods disagree on it if two put it in opposite orders, each by more than any stated margin, and it's otherwise too close to tell if one is within that margin. Signs are counted likewise. A percentage is null where the mean size is within the margin. Agreement between methods doesn't show that they're right.", "quantities": [{"quantity": "the barrier from the lowest earlier minimum on the surface to the saddle, in eV", "methods_and_checks": [{"for": ["Si(100)-(2×1), with one OH and one H on each dimer, and every OH on the same side of the row", "α-cristobalite SiO₂(101) with 4.9 single silanols per nm²"], "about": "Plane-wave PAW DFT on slabs in VASP 6.6.1, with no zero-point terms. A learned potential proposed the structures, r²SCAN+rVV10 converged them, and any other method is a single point on those. This sort of step missed our check against measurements. Against 4 measured apparent activation energies, of silanes with silica's OH and of water with Al–CH₃, with zero-point terms added, r²SCAN+rVV10 was off by 0.27 eV on average (31% of their mean size), and too low in 2. On the same structures the error was 0.26 eV (30%) in HSE06-D3(BJ), 0.28 eV (33%) in rev-vdW-DF2, 0.48 eV (56%) in RPBE. Of 5 differences over 0.3 eV between those cases, r²SCAN+rVV10 had the right sign in 3, and was off by 0.45 eV (55%) on average. One reference was measured in supercritical CO₂, and one is our slope through two measured rates. No barrier of a metal precursor, or on a nitride, was checked. As a rough test of energies, one molecule's ligand exchanges in r²SCAN+rVV10 released this share of a whole cycle's measured heat, which includes the film's condensation: 72% for Al₂O₃. These checks, and any counts of repeated searches, are from calculations in our DFT code, another code. On our DFT code's structures for 81 cases, VASP's barriers and energies differed from that code's by a mean 0.016 eV in r²SCAN+rVV10 (1.4% of their mean size), by 0.009 eV or less in HSE06-D3(BJ) and RPBE (under 1%), and by 0.031 eV in rev-vdW-DF2 (3%). In the 38 quickest of 64 cases that were repeated whole, r²SCAN+rVV10's values differed by a median 0.013 eV (1%). But three of those searches ended with another path or site, and had values up to fourfold, or 1.5 eV, apart. RPBE has no dispersion term, so can put a state that dispersion binds, as it does a large adsorbed molecule, far too high. The methods' agreement is therefore also counted without it. A value “on a cluster” is a hybrid's on the slab, corrected to the named method on a cluster that is cut from it, and so isn't independent of that hybrid's."}, {"for": ["hydroxylated monoclinic HfO₂(-111), with 2.3 terminal OH and 2.3 bridging OH per nm²", "hydroxylated monoclinic HfO₂(001), with 7.6 bridging OH per nm²"], "about": "Plane-wave PAW DFT on slabs in VASP 6.6.1, with no zero-point terms. A learned potential proposed the structures, r²SCAN+rVV10 converged them, and any other method is a single point on those. This sort of step missed our check against measurements. Against 4 measured apparent activation energies, of silanes with silica's OH and of water with Al–CH₃, with zero-point terms added, r²SCAN+rVV10 was off by 0.27 eV on average (31% of their mean size), and too low in 2. On the same structures the error was 0.26 eV (30%) in HSE06-D3(BJ), 0.28 eV (33%) in rev-vdW-DF2, 0.48 eV (56%) in RPBE. Of 5 differences over 0.3 eV between those cases, r²SCAN+rVV10 had the right sign in 3, and was off by 0.45 eV (55%) on average. One reference was measured in supercritical CO₂, and one is our slope through two measured rates. No barrier of a metal precursor, or on a nitride, was checked. As a rough test of energies, one molecule's ligand exchanges in r²SCAN+rVV10 released this share of a whole cycle's measured heat, which includes the film's condensation: 72% for Al₂O₃. These checks, and any counts of repeated searches, are from calculations in our DFT code, another code. On our DFT code's structures for 81 cases, VASP's barriers and energies differed from that code's by a mean 0.016 eV in r²SCAN+rVV10 (1.4% of their mean size), by 0.009 eV or less in HSE06-D3(BJ) and RPBE (under 1%), and by 0.031 eV in rev-vdW-DF2 (3%). In the 38 quickest of 64 cases that were repeated whole, r²SCAN+rVV10's values differed by a median 0.013 eV (1%). But three of those searches ended with another path or site, and had values up to fourfold, or 1.5 eV, apart. RPBE has no dispersion term, so can put a state that dispersion binds, as it does a large adsorbed molecule, far too high. The methods' agreement is therefore also counted without it."}], "members": [{"member": "Si(100)-(2×1), with one OH and one H on each dimer, and every OH on the same side of the row", "note": "Its own record lists a doubt. Its step draws two distant sites together, and its energies may be far lower at a closer pair.", "r²SCAN+rVV10": 0.81, "CCSD(T) on a cluster": 0.86, "HSE06-D3(BJ)": 0.87, "rev-vdW-DF2": 0.75, "RPBE": 0.85, "ωB97M-V on a cluster": 0.82}, {"member": "hydroxylated monoclinic HfO₂(-111), with 2.3 terminal OH and 2.3 bridging OH per nm²", "note": "Its own record lists a doubt. Its largest rise ends at a product far above its lowest.", "r²SCAN+rVV10": 0.72, "HSE06-D3(BJ)": 0.75, "rev-vdW-DF2": 0.68, "RPBE": 0.61}, {"member": "hydroxylated monoclinic HfO₂(001), with 7.6 bridging OH per nm²", "r²SCAN+rVV10": 0.86, "HSE06-D3(BJ)": 0.9, "rev-vdW-DF2": 0.76, "RPBE": 0.71}, {"member": "α-cristobalite SiO₂(101) with 4.9 single silanols per nm²", "r²SCAN+rVV10": 0.63, "CCSD(T) on a cluster": 0.65, "HSE06-D3(BJ)": 0.69, "rev-vdW-DF2": 0.58, "RPBE": 0.91, "ωB97M-V on a cluster": 0.6}], "agreement": {"margin": 0.03, "all methods but CCSD(T) on a cluster and RPBE and ωB97M-V on a cluster": {"on_each_member's_sign": {"agree": 4, "disagree": 0}, "on_each_pair's_order": {"agree": 5, "disagree": 0, "too_close_to_tell": 1}}, "all methods": {"on_each_member's_sign": {"agree": 4, "disagree": 0}, "on_each_pair's_order": {"agree": 2, "disagree": 4}}, "HSE06-D3(BJ) against r²SCAN+rVV10": {"on_each_member's_sign": {"agree": 4, "disagree": 0}, "on_each_pair's_order": {"agree": 5, "disagree": 0, "too_close_to_tell": 1}, "mean_difference": 0.0475, "mean_absolute_difference_as_percent_of_the_mean_size": 6.3, "mean_absolute_difference_in_changes_between_members_as_percent_of_their_mean_size": 14.1}, "rev-vdW-DF2 against r²SCAN+rVV10": {"on_each_member's_sign": {"agree": 4, "disagree": 0}, "on_each_pair's_order": {"agree": 5, "disagree": 0, "too_close_to_tell": 1}, "mean_difference": -0.0625, "mean_absolute_difference_as_percent_of_the_mean_size": 8.3, "mean_absolute_difference_in_changes_between_members_as_percent_of_their_mean_size": 24.4}, "RPBE against r²SCAN+rVV10": {"on_each_member's_sign": {"agree": 4, "disagree": 0}, "on_each_pair's_order": {"agree": 2, "disagree": 4}, "mean_difference": 0.015, "mean_absolute_difference_as_percent_of_the_mean_size": 19.2, "mean_absolute_difference_in_changes_between_members_as_percent_of_their_mean_size": 184.6}, "CCSD(T) on a cluster against r²SCAN+rVV10": {"on_each_member's_sign": {"agree": 2, "disagree": 0}, "on_each_pair's_order": {"agree": 1, "disagree": 0}, "mean_difference": 0.035, "mean_absolute_difference_as_percent_of_the_mean_size": 4.9, "mean_absolute_difference_in_changes_between_members_as_percent_of_their_mean_size": 16.7}, "ωB97M-V on a cluster against r²SCAN+rVV10": {"on_each_member's_sign": {"agree": 2, "disagree": 0}, "on_each_pair's_order": {"agree": 1, "disagree": 0}, "mean_difference": -0.01, "mean_absolute_difference_as_percent_of_the_mean_size": 2.8, "mean_absolute_difference_in_changes_between_members_as_percent_of_their_mean_size": 22.2}}}, {"quantity": "the largest rise on the whole way from the reactants to the products, any desorption included, in eV", "methods_and_checks": [{"for": ["Si(100)-(2×1), with one OH and one H on each dimer, and every OH on the same side of the row", "α-cristobalite SiO₂(101) with 4.9 single silanols per nm²"], "about": "Plane-wave PAW DFT on slabs in VASP 6.6.1, with no zero-point terms. A learned potential proposed the structures, r²SCAN+rVV10 converged them, and any other method is a single point on those. This sort of step missed our check against measurements. Against 4 measured apparent activation energies, of silanes with silica's OH and of water with Al–CH₃, with zero-point terms added, r²SCAN+rVV10 was off by 0.27 eV on average (31% of their mean size), and too low in 2. On the same structures the error was 0.26 eV (30%) in HSE06-D3(BJ), 0.28 eV (33%) in rev-vdW-DF2, 0.48 eV (56%) in RPBE. Of 5 differences over 0.3 eV between those cases, r²SCAN+rVV10 had the right sign in 3, and was off by 0.45 eV (55%) on average. One reference was measured in supercritical CO₂, and one is our slope through two measured rates. No barrier of a metal precursor, or on a nitride, was checked. As a rough test of energies, one molecule's ligand exchanges in r²SCAN+rVV10 released this share of a whole cycle's measured heat, which includes the film's condensation: 72% for Al₂O₃. These checks, and any counts of repeated searches, are from calculations in our DFT code, another code. On our DFT code's structures for 81 cases, VASP's barriers and energies differed from that code's by a mean 0.016 eV in r²SCAN+rVV10 (1.4% of their mean size), by 0.009 eV or less in HSE06-D3(BJ) and RPBE (under 1%), and by 0.031 eV in rev-vdW-DF2 (3%). In the 38 quickest of 64 cases that were repeated whole, r²SCAN+rVV10's values differed by a median 0.013 eV (1%). But three of those searches ended with another path or site, and had values up to fourfold, or 1.5 eV, apart. RPBE has no dispersion term, so can put a state that dispersion binds, as it does a large adsorbed molecule, far too high. The methods' agreement is therefore also counted without it. A value “on a cluster” is a hybrid's on the slab, corrected to the named method on a cluster that is cut from it, and so isn't independent of that hybrid's."}, {"for": ["hydroxylated monoclinic HfO₂(-111), with 2.3 terminal OH and 2.3 bridging OH per nm²", "hydroxylated monoclinic HfO₂(001), with 7.6 bridging OH per nm²"], "about": "Plane-wave PAW DFT on slabs in VASP 6.6.1, with no zero-point terms. A learned potential proposed the structures, r²SCAN+rVV10 converged them, and any other method is a single point on those. This sort of step missed our check against measurements. Against 4 measured apparent activation energies, of silanes with silica's OH and of water with Al–CH₃, with zero-point terms added, r²SCAN+rVV10 was off by 0.27 eV on average (31% of their mean size), and too low in 2. On the same structures the error was 0.26 eV (30%) in HSE06-D3(BJ), 0.28 eV (33%) in rev-vdW-DF2, 0.48 eV (56%) in RPBE. Of 5 differences over 0.3 eV between those cases, r²SCAN+rVV10 had the right sign in 3, and was off by 0.45 eV (55%) on average. One reference was measured in supercritical CO₂, and one is our slope through two measured rates. No barrier of a metal precursor, or on a nitride, was checked. As a rough test of energies, one molecule's ligand exchanges in r²SCAN+rVV10 released this share of a whole cycle's measured heat, which includes the film's condensation: 72% for Al₂O₃. These checks, and any counts of repeated searches, are from calculations in our DFT code, another code. On our DFT code's structures for 81 cases, VASP's barriers and energies differed from that code's by a mean 0.016 eV in r²SCAN+rVV10 (1.4% of their mean size), by 0.009 eV or less in HSE06-D3(BJ) and RPBE (under 1%), and by 0.031 eV in rev-vdW-DF2 (3%). In the 38 quickest of 64 cases that were repeated whole, r²SCAN+rVV10's values differed by a median 0.013 eV (1%). But three of those searches ended with another path or site, and had values up to fourfold, or 1.5 eV, apart. RPBE has no dispersion term, so can put a state that dispersion binds, as it does a large adsorbed molecule, far too high. The methods' agreement is therefore also counted without it."}], "members": [{"member": "Si(100)-(2×1), with one OH and one H on each dimer, and every OH on the same side of the row", "note": "Its own record lists a doubt. Its step draws two distant sites together, and its energies may be far lower at a closer pair.", "r²SCAN+rVV10": 0.81, "CCSD(T) on a cluster": 0.86, "HSE06-D3(BJ)": 0.87, "rev-vdW-DF2": 0.75, "RPBE": 0.85, "ωB97M-V on a cluster": 0.82}, {"member": "hydroxylated monoclinic HfO₂(-111), with 2.3 terminal OH and 2.3 bridging OH per nm²", "note": "Its own record lists a doubt. Its largest rise ends at a product far above its lowest.", "r²SCAN+rVV10": 1.29, "HSE06-D3(BJ)": 1.3, "rev-vdW-DF2": 1.15, "RPBE": 0.61}, {"member": "hydroxylated monoclinic HfO₂(001), with 7.6 bridging OH per nm²", "r²SCAN+rVV10": 0.86, "HSE06-D3(BJ)": 0.9, "rev-vdW-DF2": 0.76, "RPBE": 0.71}, {"member": "α-cristobalite SiO₂(101) with 4.9 single silanols per nm²", "r²SCAN+rVV10": 0.63, "CCSD(T) on a cluster": 0.65, "HSE06-D3(BJ)": 0.69, "rev-vdW-DF2": 0.58, "RPBE": 0.91, "ωB97M-V on a cluster": 0.6}], "agreement": {"margin": 0.03, "all methods but CCSD(T) on a cluster and RPBE and ωB97M-V on a cluster": {"on_each_member's_sign": {"agree": 4, "disagree": 0}, "on_each_pair's_order": {"agree": 5, "disagree": 0, "too_close_to_tell": 1}}, "all methods": {"on_each_member's_sign": {"agree": 4, "disagree": 0}, "on_each_pair's_order": {"agree": 0, "disagree": 6}}, "HSE06-D3(BJ) against r²SCAN+rVV10": {"on_each_member's_sign": {"agree": 4, "disagree": 0}, "on_each_pair's_order": {"agree": 5, "disagree": 0, "too_close_to_tell": 1}, "mean_difference": 0.0425, "mean_absolute_difference_as_percent_of_the_mean_size": 4.7, "mean_absolute_difference_in_changes_between_members_as_percent_of_their_mean_size": 8.4}, "rev-vdW-DF2 against r²SCAN+rVV10": {"on_each_member's_sign": {"agree": 4, "disagree": 0}, "on_each_pair's_order": {"agree": 5, "disagree": 0, "too_close_to_tell": 1}, "mean_difference": -0.0875, "mean_absolute_difference_as_percent_of_the_mean_size": 9.7, "mean_absolute_difference_in_changes_between_members_as_percent_of_their_mean_size": 15.3}, "RPBE against r²SCAN+rVV10": {"on_each_member's_sign": {"agree": 4, "disagree": 0}, "on_each_pair's_order": {"agree": 0, "disagree": 6}, "mean_difference": -0.128, "mean_absolute_difference_as_percent_of_the_mean_size": 32.0, "mean_absolute_difference_in_changes_between_members_as_percent_of_their_mean_size": 151.2}, "CCSD(T) on a cluster against r²SCAN+rVV10": {"on_each_member's_sign": {"agree": 2, "disagree": 0}, "on_each_pair's_order": {"agree": 1, "disagree": 0}, "mean_difference": 0.035, "mean_absolute_difference_as_percent_of_the_mean_size": 4.9, "mean_absolute_difference_in_changes_between_members_as_percent_of_their_mean_size": 16.7}, "ωB97M-V on a cluster against r²SCAN+rVV10": {"on_each_member's_sign": {"agree": 2, "disagree": 0}, "on_each_pair's_order": {"agree": 1, "disagree": 0}, "mean_difference": -0.01, "mean_absolute_difference_as_percent_of_the_mean_size": 2.8, "mean_absolute_difference_in_changes_between_members_as_percent_of_their_mean_size": 22.2}}}, {"quantity": "the reaction energy, in eV", "methods_and_checks": [{"for": ["Si(100)-(2×1), with one OH and one H on each dimer, and every OH on the same side of the row", "α-cristobalite SiO₂(101) with 4.9 single silanols per nm²"], "about": "Plane-wave PAW DFT on slabs in VASP 6.6.1, with no zero-point terms. A learned potential proposed the structures, r²SCAN+rVV10 converged them, and any other method is a single point on those. This sort of step missed our check against measurements. Against 4 measured apparent activation energies, of silanes with silica's OH and of water with Al–CH₃, with zero-point terms added, r²SCAN+rVV10 was off by 0.27 eV on average (31% of their mean size), and too low in 2. On the same structures the error was 0.26 eV (30%) in HSE06-D3(BJ), 0.28 eV (33%) in rev-vdW-DF2, 0.48 eV (56%) in RPBE. Of 5 differences over 0.3 eV between those cases, r²SCAN+rVV10 had the right sign in 3, and was off by 0.45 eV (55%) on average. One reference was measured in supercritical CO₂, and one is our slope through two measured rates. No barrier of a metal precursor, or on a nitride, was checked. As a rough test of energies, one molecule's ligand exchanges in r²SCAN+rVV10 released this share of a whole cycle's measured heat, which includes the film's condensation: 72% for Al₂O₃. These checks, and any counts of repeated searches, are from calculations in our DFT code, another code. On our DFT code's structures for 81 cases, VASP's barriers and energies differed from that code's by a mean 0.016 eV in r²SCAN+rVV10 (1.4% of their mean size), by 0.009 eV or less in HSE06-D3(BJ) and RPBE (under 1%), and by 0.031 eV in rev-vdW-DF2 (3%). In the 38 quickest of 64 cases that were repeated whole, r²SCAN+rVV10's values differed by a median 0.013 eV (1%). But three of those searches ended with another path or site, and had values up to fourfold, or 1.5 eV, apart. RPBE has no dispersion term, so can put a state that dispersion binds, as it does a large adsorbed molecule, far too high. The methods' agreement is therefore also counted without it. A value “on a cluster” is a hybrid's on the slab, corrected to the named method on a cluster that is cut from it, and so isn't independent of that hybrid's."}, {"for": ["hydroxylated monoclinic HfO₂(-111), with 2.3 terminal OH and 2.3 bridging OH per nm²", "hydroxylated monoclinic HfO₂(001), with 7.6 bridging OH per nm²"], "about": "Plane-wave PAW DFT on slabs in VASP 6.6.1, with no zero-point terms. A learned potential proposed the structures, r²SCAN+rVV10 converged them, and any other method is a single point on those. This sort of step missed our check against measurements. Against 4 measured apparent activation energies, of silanes with silica's OH and of water with Al–CH₃, with zero-point terms added, r²SCAN+rVV10 was off by 0.27 eV on average (31% of their mean size), and too low in 2. On the same structures the error was 0.26 eV (30%) in HSE06-D3(BJ), 0.28 eV (33%) in rev-vdW-DF2, 0.48 eV (56%) in RPBE. Of 5 differences over 0.3 eV between those cases, r²SCAN+rVV10 had the right sign in 3, and was off by 0.45 eV (55%) on average. One reference was measured in supercritical CO₂, and one is our slope through two measured rates. No barrier of a metal precursor, or on a nitride, was checked. As a rough test of energies, one molecule's ligand exchanges in r²SCAN+rVV10 released this share of a whole cycle's measured heat, which includes the film's condensation: 72% for Al₂O₃. These checks, and any counts of repeated searches, are from calculations in our DFT code, another code. On our DFT code's structures for 81 cases, VASP's barriers and energies differed from that code's by a mean 0.016 eV in r²SCAN+rVV10 (1.4% of their mean size), by 0.009 eV or less in HSE06-D3(BJ) and RPBE (under 1%), and by 0.031 eV in rev-vdW-DF2 (3%). In the 38 quickest of 64 cases that were repeated whole, r²SCAN+rVV10's values differed by a median 0.013 eV (1%). But three of those searches ended with another path or site, and had values up to fourfold, or 1.5 eV, apart. RPBE has no dispersion term, so can put a state that dispersion binds, as it does a large adsorbed molecule, far too high. The methods' agreement is therefore also counted without it."}], "members": [{"member": "Si(100)-(2×1), with one OH and one H on each dimer, and every OH on the same side of the row", "note": "Its own record lists a doubt. Its step draws two distant sites together, and its energies may be far lower at a closer pair.", "r²SCAN+rVV10": 0.26, "CCSD(T) on a cluster": 0.2, "HSE06-D3(BJ)": 0.28, "rev-vdW-DF2": 0.25, "RPBE": -0.51, "ωB97M-V on a cluster": 0.22}, {"member": "hydroxylated monoclinic HfO₂(-111), with 2.3 terminal OH and 2.3 bridging OH per nm²", "note": "Its own record lists a doubt. Its largest rise ends at a product far above its lowest.", "r²SCAN+rVV10": 0.67, "HSE06-D3(BJ)": 0.7, "rev-vdW-DF2": 0.55, "RPBE": -0.79}, {"member": "hydroxylated monoclinic HfO₂(001), with 7.6 bridging OH per nm²", "r²SCAN+rVV10": 0.17, "HSE06-D3(BJ)": 0.14, "rev-vdW-DF2": 0.14, "RPBE": -0.84}, {"member": "α-cristobalite SiO₂(101) with 4.9 single silanols per nm²", "r²SCAN+rVV10": 0.27, "CCSD(T) on a cluster": 0.2, "HSE06-D3(BJ)": 0.28, "rev-vdW-DF2": 0.27, "RPBE": -0.48, "ωB97M-V on a cluster": 0.23}], "agreement": {"margin": 0.03, "all methods but CCSD(T) on a cluster and RPBE and ωB97M-V on a cluster": {"on_each_member's_sign": {"agree": 4, "disagree": 0}, "on_each_pair's_order": {"agree": 5, "disagree": 0, "too_close_to_tell": 1}}, "all methods": {"on_each_member's_sign": {"agree": 0, "disagree": 4}, "on_each_pair's_order": {"agree": 3, "disagree": 2, "too_close_to_tell": 1}}, "HSE06-D3(BJ) against r²SCAN+rVV10": {"on_each_member's_sign": {"agree": 4, "disagree": 0}, "on_each_pair's_order": {"agree": 5, "disagree": 0, "too_close_to_tell": 1}, "mean_difference": 0.0075, "mean_absolute_difference_as_percent_of_the_mean_size": 6.6, "mean_absolute_difference_in_changes_between_members_as_percent_of_their_mean_size": 12.6}, "rev-vdW-DF2 against r²SCAN+rVV10": {"on_each_member's_sign": {"agree": 4, "disagree": 0}, "on_each_pair's_order": {"agree": 5, "disagree": 0, "too_close_to_tell": 1}, "mean_difference": -0.04, "mean_absolute_difference_as_percent_of_the_mean_size": 11.7, "mean_absolute_difference_in_changes_between_members_as_percent_of_their_mean_size": 25.2}, "RPBE against r²SCAN+rVV10": {"on_each_member's_sign": {"agree": 0, "disagree": 4}, "on_each_pair's_order": {"agree": 3, "disagree": 2, "too_close_to_tell": 1}, "mean_difference": -0.998, "mean_absolute_difference_as_percent_of_the_mean_size": 291.2, "mean_absolute_difference_in_changes_between_members_as_percent_of_their_mean_size": 157.0}, "CCSD(T) on a cluster against r²SCAN+rVV10": {"on_each_member's_sign": {"agree": 2, "disagree": 0}, "on_each_pair's_order": {"agree": 0, "disagree": 0, "too_close_to_tell": 1}, "mean_difference": -0.065, "mean_absolute_difference_as_percent_of_the_mean_size": 24.5, "mean_absolute_difference_in_changes_between_members_as_percent_of_their_mean_size": null}, "ωB97M-V on a cluster against r²SCAN+rVV10": {"on_each_member's_sign": {"agree": 2, "disagree": 0}, "on_each_pair's_order": {"agree": 0, "disagree": 0, "too_close_to_tell": 1}, "mean_difference": -0.04, "mean_absolute_difference_as_percent_of_the_mean_size": 15.1, "mean_absolute_difference_in_changes_between_members_as_percent_of_their_mean_size": null}}}]}